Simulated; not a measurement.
{"formula": "La3CuSiS7", "space_group": "P6_3", "property": "point defect", "of": {"defect": "La vacancy"}, "method": {"name": "HSE06 supercell at one k-point, with the atoms held where r²SCAN left them after a search in PBEsol, and corrected for its size", "program": "VASP 6.6.1, with our DFT code for the band gap and the permittivities, and pydefect 0.10.1 for the correction", "known_error": "This sort of defect wasn't checked systematically, but donors' levels deeper than 0.1 eV were 0.3 eV from measured ones on average, and anion vacancies' 0.5 eV; it binds localised holes less deeply than our study in r²SCAN, by up to 2 eV in the widest gaps."}, "notes": ["Charges from +3 to −3 were calculated, in a supercell of 48 atoms whose images lie 10.4 Å apart. There, at one mean-value k-point, away from Γ, VASP relaxed 54 defect structures with PBEsol, and then, with r²SCAN, the best at each charge that the defect held. A relaxation stops, often at its first step in the second functional, once it is predicted to gain under 4 meV more in the first or 8 meV in the second, and that gain is counted. One that runs out of steps may have up to 50 meV left. The size correction (after Kumagai and Oba) uses a static permittivity of 14.1 to 15.8 by axis.", "Only the nearest neighbours are listed, so longer bonds may be left out.", "The remaining notes are on the crystal's structure and ground state.", "r²SCAN puts Cu's and Ag's filled d levels too high, so such a compound's gap is typically 0.6 to 1.1 eV too narrow, and can close."], "caution": "Some of these results are doubtful; see the notes after them.", "values": {"host_band_gap_eV": 2.67, "stable_charges": [2, 1, -2, -3], "transition_levels": [{"charges": "+2/+1", "above_valence_band_eV": 0.26, "below_conduction_band_eV": 2.41}, {"charges": "+1/-2", "above_valence_band_eV": 0.85, "below_conduction_band_eV": 1.82}, {"charges": "-2/-3", "above_valence_band_eV": 1.27, "below_conduction_band_eV": 1.4}]}, "structure": {"cell": {"a": 10.358, "c": 5.851}, "sites": [["La", "6c", 0.1233, 0.3568, 0], ["Cu", "2a", 0, 0, 0.0223], ["Si", "2b", "1/3", "2/3", 0.4138], ["S", "2b", "1/3", "2/3", 0.7732], ["S", "6c", 0.0843, 0.2466, 0.5135], ["S", "6c", 0.1161, 0.5899, 0.2752]], "relaxed_in": "r²SCAN", "starting_structure": "a calculated one from the Materials Project"}, "ground_state": {"method": "r²SCAN", "program": "our DFT code", "energy_above_hull_meV_per_atom": 0, "magnetic_order": "none"}, "notes_on_the_results": {"notes": ["VASP then ran HSE06 on eight of the defect's structures and on the perfect cell, with the atoms held. Those are the states that were stable in r²SCAN or might become so, and the hybrid hasn't tested any other charge. The valence-band top is the perfect cell's highest level, moved by r²SCAN's step from its k-point to the true top, and the gap of 2.7 eV is HSE06's by our DFT code.", "As the Fermi level rises through the gap, the defect's charge goes from +2 to +1, then −2, then −3. (+2/+1) lies 0.26 eV above the valence-band top and 2.41 eV below the conduction-band bottom. (+1/−2) lies 0.85 eV above the valence-band top and 1.82 eV below the conduction-band bottom. It takes more than one electron at once (negative U), and there the charge 0 lies 0.61 eV higher and −1 lies 0.32 eV higher. (−2/−3) lies 1.27 eV above the valence-band top and 1.40 eV below the conduction-band bottom.", "Counting from the valence-band top, the study from r²SCAN's energies, in the same gap, has (+1/−2) unsettled at 0.71 eV; (−2/−3) at 1.41 eV. That study's energy at a charge of −2 isn't plain r²SCAN's, whose self-interaction tends to spread a carrier. The trapped hole's energy is taken from its orbital, as calculated in the same structure without that carrier.", "At a charge of −3, its 8 nearest S (at first 2.88 to 3.17 Å away) move by up to 0.2 Å outwards, and its nearest Cu (at first 3.25 Å away) moves about 0.05 Å inwards. At a charge of −2, with one unpaired electron and 55% of the atoms' spin on one Cu, its 8 nearest S (at first 2.88 to 3.17 Å away) move about 0.1 Å outwards, and its nearest Cu (at first 3.25 Å away) moves about 0.25 Å inwards. At a charge of +1, one S atom nearby moves 2.0 Å towards the site, and then has 2 S at 2.07 to 2.13 Å. At a charge of +2, with one unpaired electron and 56% of the atoms' spin on one Cu and one S, one S atom nearby moves 1.9 Å towards the site, and then has 2 S at 2.07 to 2.13 Å.", "With self-interaction taken out, the study in r²SCAN traps a hole 1.41 eV from the valence-band top, at a charge of −2. Methods can differ by half an eV or more on such a carrier, even on one structure.", "At a charge of −1 or above, the vacancy's holes can bond the anions around it in many ways. So further starting structures brought those anions together, or moved one towards the empty site. The most promising new structures, if any, were also relaxed in r²SCAN, and count where it finds them clearly lower. A still lower one isn't ruled out. Much of the conduction-band bottom lies on La, whose 4f levels r²SCAN misplaces, so the defect's levels are less sure than usual. That near the valence-band top, and at so high a charge, (+2/+1) may not lie in the gap at all, given the error of the correction for the cell's size.", "In the study in r²SCAN, the last hole at a charge of +2 is bound hardly more deeply, if at all, than one that traps itself in the perfect crystal, which gains perhaps 0.19 eV with its self-interaction avoided. So it may belong or pass to the host, and that charge may not be stable. HSE06 often makes so wide a gap too narrow, by a few tenths of an eV or, in the widest, by over 2 eV, so levels may lie further from one edge or both than is given, and one just inside the true gap may be missed."]}, "run_times": {"this_property": ["Our DFT code, r²SCAN single point (24 atoms, 36 k-points): 25 s on 4 vCPUs (AMD EPYC).", "Our DFT code, HSE06 single point with band energies (24 atoms, 36 k-points, bands at 2 k-points): 3.6 min on 32 vCPUs (AMD EPYC).", "Our DFT code, r²SCAN single point with band energies (24 atoms, 45 k-points, bands at 4 k-points): 33 s on 4 vCPUs (AMD EPYC).", "Our DFT code, r²SCAN DFPT Γ-point phonons, permittivity and Born charges with their ground state (24 atoms, 45 k-points, further k-points of its own for the field's response): 2.7 min on 16 vCPUs (AMD EPYC).", "pydefect, finite-size charge corrections, 72 runs: 1 to 5 s each on 4 vCPUs, summing to 2.7 min.", "Its runs, timed or not, include those on the perfect crystal, and the semilocal search for the defect's structures."]}}